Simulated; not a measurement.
{"formula": "CaAg3Al2", "space_group": "P6/mmm", "property": "relaxed structure and formation energy", "method": {"name": "r²SCAN", "program": "dft", "known_error": "On alloys and other crystals with few anions or none in our tests, it missed measured formation enthalpies by 0.05 eV per atom and volumes by 1.5% on average. Its competing phases and elements may have used any of our builds. Put on one zero, their energies agreed within 0.13 meV per atom in nine of ten, but about one magnetic run in fifty ended in another state."}, "notes": ["A learned potential took the relaxation's first steps, and DFT finished it. No distortion of lower symmetry was looked for, except any that an order of spins or orbitals brings, so the crystal may be unstable against one.", "The hull is built from a list of measured and predicted phases of these elements, in the same method. Most of those were relaxed by a learned potential and then loosely by DFT, which in a few left the potential's cell as it was.", "In our tests the cohesive energies of 22 transition metals missed by 0.4 eV per atom on average, and a compound carries its elements' errors in proportion.", "The states at the Fermi level are averaged over about 0.1 eV.", "The formation energy is relative to fcc Ca, fcc Ag and fcc Al."], "structure": {"cell": {"a": 5.66, "c": 4.259}, "sites": [["Ca", "1a", 0, 0, 0], ["Ag", "3g", 0.5, 0, 0.5], ["Al", "2c", "1/3", "2/3", 0]], "relaxed_in": "r²SCAN", "before_relaxation": {"source": "a calculated one from the Open Quantum Materials Database", "space_group": "P6/mmm", "cell": {"a": 5.692, "c": 4.278}, "sites": [["Ca", "1a", 0, 0, 0], ["Ag", "3g", 0.5, 0, 0.5], ["Al", "2c", "1/3", "2/3", 0]]}}, "values": {"formation_energy_eV_per_atom": -0.24, "energy_above_hull_meV_per_atom": 35, "cohesive_energy_eV_per_atom": 3.22, "band_gap_eV": 0.0, "states_at_fermi_level_per_eV_per_atom": 0.35, "unenhanced_sommerfeld_coefficient_mJ_per_K2_per_mol_of_atoms": 0.82, "density_g_per_cm3": 5.87, "volume_Å3_per_atom": 19.69, "magnetic_order": "none", "dimensions_of_bonding": 3, "is_polar": false, "nearest_neighbours_Å": {"Ag–Al": 2.68, "Ca–Al": 3.27}, "neighbours": {"Ca": "6 Al at 3.27 Å and 12 Ag at 3.54 Å", "Ag": "4 Al at 2.68 Å, 4 Ag at 2.83 Å and 4 Ca at 3.54 Å [icosahedron]", "Al": "6 Ag at 2.68 Å, 3 Ca at 3.27 Å and 3 Al at 3.27 Å"}, "lowest_mixture_of_other_formulas": [{"formula": "Ca2Ag6Al3", "space_group": "R-3c", "share_of_atoms": 0.513, "formation_energy_eV_per_atom": -0.268, "structure_is_by_analogy": true}, {"formula": "Ca2Ag5Al5", "space_group": "Pmmm", "share_of_atoms": 0.4, "formation_energy_eV_per_atom": -0.287, "structure_is_by_analogy": true}, {"formula": "CaAg8Al4", "space_group": "I4/mmm", "share_of_atoms": 0.087, "formation_energy_eV_per_atom": -0.183, "structure_is_from": "OQMD"}], "energy_above_that_mixture_meV_per_atom": 28}, "notes_on_the_results": {"notes": ["The crystal lies 35 meV per atom above another structure of this formula, one built by analogy with a form of LaAg₃Al₂, in space group Cmmm. That structure has a formation energy of −0.275 eV per atom and 19.6 Å³ per atom, and is listed with 6 atoms in its primitive cell. On its own mesh of k-points, that structure's gap is zero in r²SCAN.", "The relaxed crystal is itself among the listed phases, one from OQMD.", "No lower state came from starting with parallel spins."]}, "run_times": {"relaxation_and_ground_state": ["The learned potential PET-MAD, first guess at the structure, which DFT may not use (6 atoms): 12 s on 4 vCPUs (AMD EPYC).", "r²SCAN single point, 5 runs (6 atoms): from 6 s (392 k-points, light settings) to 8 s (392 k-points, spin-polarised, light settings) on 4 vCPUs, summing to 37 s.", "r²SCAN relaxation (6 atoms, 441 k-points, 4 steps): 8 s on 4 vCPUs (AMD EPYC).", "r²SCAN relaxation (6 atoms, 972 k-points, 5 steps): 8 s on 16 vCPUs (AMD EPYC).", "r²SCAN single point with band energies (6 atoms, 441 k-points, bands at 171 k-points): 7 s on 4 vCPUs (Intel Xeon).", "Together these used 6.4 vCPU-minutes."]}}